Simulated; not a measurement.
{"formula": "Ca2FeAl2Si4BO16", "space_group": "P-1", "property": "magnetic ground state among collinear orders", "method": {"name": "r²SCAN+U (U = 2.5 eV on Fe)", "program": "dft", "known_error": "On oxides and halides with a U in our tests, it told rightly whether a magnet has a net moment or is an antiferromagnet in 158 of 184, missed measured ordered moments by 0.3 μB on average, and gave an order to 10 of 11 that really have none. Its competing phases and elements may have used any of our builds. Put on one zero, their energies agreed within 0.13 meV per atom in nine of ten, but about one magnetic run in fifty ended in another state."}, "notes": ["The moments are spins alone, and a site's is that within a sphere whose radius is about 0.4 of its atom's shortest bond.", "A label such as O2 counts that element's sites, in the structure's order.", "In our tests on oxides, the gap in r²SCAN with a U missed measured ones by 0.5 eV on average, and was about as often too wide as too narrow."], "caution": "Some of these results are doubtful; see the notes after them.", "structure": {"cell": {"a": 7.193, "b": 8.987, "c": 9.006, "alpha": 87.97, "beta": 77.21, "gamma": 81.17}, "sites": [["Ca", "2i", 0.1718, 0.4007, 0.0927], ["Ca", "2i", 0.2358, 0.8816, 0.6738], ["Fe", "2i", 0.232, 0.6229, 0.3825], ["Al", "2i", 0.0555, 0.2391, 0.8136], ["Al", "2i", 0.3418, 0.0861, 0.9424], ["Si", "2i", 0.2115, 0.2714, 0.4474], ["Si", "2i", 0.2181, 0.9806, 0.2736], ["Si", "2i", 0.2967, 0.5115, 0.7329], ["Si", "2i", 0.3507, 0.7363, 0.9828], ["B", "2i", 0.4659, 0.2111, 0.6299], ["O", "2i", 0.0215, 0.933, 0.2513], ["O", "2i", 0.0486, 0.3113, 0.6026], ["O", "2i", 0.1015, 0.1908, 0.9983], ["O", "2i", 0.1213, 0.4381, 0.8358], ["O", "2i", 0.1375, 0.1421, 0.3625], ["O", "2i", 0.2092, 0.6737, 0.1366], ["O", "2i", 0.2302, 0.4178, 0.3394], ["O", "2i", 0.2294, 0.6221, 0.6013], ["O", "2i", 0.2805, 0.8939, 0.9076], ["O", "2i", 0.3205, 0.8551, 0.3856], ["O", "2i", 0.3299, 0.1442, 0.7383], ["O", "2i", 0.3734, 0.6103, 0.8477], ["O", "2i", 0.386, 0.0044, 0.13], ["O", "2i", 0.4246, 0.2016, 0.4778], ["O", "2i", 0.4434, 0.2633, 0.9785], ["O", "2i", 0.4745, 0.376, 0.6619]], "relaxed_in": "r²SCAN+U (U = 2.5 eV on Fe)", "starting_structure": "a calculated one from the Alexandria database"}, "values": {"magnetic_order": "ferromagnetic", "kind_of_order_is_decided_in_this_method": false, "net_moment_μB_per_formula_unit": 5.0, "magnetisation_T": 0.21, "site_moments_μB": {"Fe": 3.95, "O2": 0.09, "O6": 0.05, "O7": 0.13, "O8": 0.11, "O10": 0.04, "O16": 0.06}, "list_of_orders": [{"order": "spins opposed in none of the Fe–Fe pairs at 4.39 Å, none at 4.99 Å, all at 7.24 Å and all at 7.34 Å", "energy_meV_per_magnetic_atom": 0.0}, {"order": "spins opposed in none of the Fe–Fe pairs at 4.39 Å, none at 4.99 Å, all at 7.24 Å and none at 7.34 Å", "energy_meV_per_magnetic_atom": 0.0}, {"order": "spins opposed in none of the Fe–Fe pairs at 4.39 Å, none at 4.99 Å, none at 7.24 Å and all at 7.34 Å", "energy_meV_per_magnetic_atom": 0.0}, {"order": "parallel spins", "energy_meV_per_magnetic_atom": 0}, {"order": "spins opposed in all of the Fe–Fe pairs at 4.39 Å, none at 4.99 Å, none at 7.24 Å and all at 7.34 Å", "energy_meV_per_magnetic_atom": 0.3}]}, "ground_state": {"method": "r²SCAN+U", "program": "dft", "energy_above_hull_meV_per_atom": 55}, "notes_on_the_results": {"notes": ["By their coarse meshes of k-points, the list's energies can be several meV off.", "The lowest orders that were compared lie within 1 meV per magnetic atom of each other, so in this method the crystal would order only below about 10 K, if at all, unless other pairs of spins couple more strongly.", "The magnetic order is undecided, since the lowest states are too close to rank with confidence. One of them has opposed spins and no net moment, and the values are for another.", "This is the lowest state found from 17 collinear starts. The list's distances and energies, per Fe, are from rougher runs with fewer k-points, on the structure relaxed from parallel spins. With the full k-points, and relaxed only where that promised a gain, the best other state lies within 0.1 meV per Fe of it. The list leaves out further states, from +0.1 up."]}}